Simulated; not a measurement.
{"material": "amorphous Mg₀.₈Ti₀.₂O₀.₈₇N₀.₂₂ on GaSb", "family": "amorphous insulators on silicon, germanium and other cubic channels", "design": {"channel": "GaSb", "host": "Mg", "guest": "Ti", "share": 0.2, "nitrogen": 0.2}, "what": "one periodic stack of amorphous Mg₀.₈Ti₀.₂O₀.₈₇N₀.₂₂ and GaSb(001), with two interfaces", "formula": "Ga48Mg73Ti18N22O88Sb40", "method": "A stack is periodic, with two abrupt interfaces on GaSb(001), and has no native oxide, interlayer, hydrogen or fixed charge. Both of the channel's faces end in Ga. The insulator has just enough extra anions to take the electrons of the faces' cut bonds. The insulator was melted and quenched between the faces by the learned potential PET-MAD, with every mass set to 25 u, under restraints that keep the channel whole, its back bonds free of anions, the anions apart and the film unpolarised. Then r²SCAN relaxed it for up to about eight steps at one k-point, with the channel's inner planes held, and lined up the two sides by the potentials at their atoms. The insulator's edges are medians over 6 cells of the glass alone, which PET-MAD quenched and r²SCAN relaxed. They are from PBE0 with 1/ε∞ of exact exchange, in one snapshot of PET-MAD's zero-point and 300 K vibrations. The channel's edges are HSE06's at r²SCAN's lattice, with the valence edge raised as spin–orbit coupling raises r²SCAN's. The code is our DFT code, but for the channel's lattice and spin–orbit shift and the glass's ε∞, which are VASP's.", "check_against_measurements": {"summary": "This method failed its check, against internal photoemission from one group on 12 channels and photoemission from seven groups on silicon. Between channels, a change in the insulator's conduction edge over the channel's valence edge was 0.68 eV off (root mean square), where 0.5 was allowed and predicting no change gives 0.70. A change of insulator was 0.69 eV off for electrons, against 0.64, and 0.87 for holes, against 0.92. Without silica, both were about twice as far off as predicting no change. Against internal photoemission, the conduction edges of insulators other than silica lay 0.5 eV too low on silicon, on average, and 0.5 eV too high on germanium. Barriers for holes were 0.7 eV too high on average, and Al₂O₃'s and HfO₂'s on silicon 0.9 to 2.3 eV too high. Nine of the alloy channels weren't compared, SiGe among them. The channel's gap, which the barrier for electrons subtracts, is unchecked, as are the density, the permittivity and the bonds.", "properties": {}}, "caveats": ["The potential feels no long-range field, and it sets where the ions near the interface end up, and so the interface's dipole. Melting eight pairs again in r²SCAN moved their mean barriers by up to 0.7 eV, and the standard errors leave that out.", "A stack has a gap if r²SCAN gives it over 0.3 eV at its one k-point. The others are averaged in, and the mean is unsound if they are the majority.", "By our own rule, a cell is partly crystallised if its cations' strongest Bragg peak is over half a perfect crystal's. Glassy ones have 0.15 to 0.4 of it, and some lie between.", "The hybrid's gaps of these glasses can miss those of real films by about 2 eV either way. Silica's is 9.9 eV against a measured 8.9 (Afanas'ev and Stesmans, 2000)."], "this_stack": {"electron_barrier_ev": 1.583, "hole_barrier_ev": 2.714, "r2scan_gap_at_one_k_point_ev": 1.073}, "mean_of_all_stacks": {"electron_barrier_ev": 1.686, "hole_barrier_ev": 2.619, "percent_with_a_gap": 100.0}, "partly_crystallised": false, "strongest_bragg_peak_of_the_cations": 0.227, "mean_atom_of_the_channel_faces": {"bonds_to_insulator_anions": 1.875, "bonds_to_insulator_cations": 0.5, "bonds_along_the_face": 0.0, "share_with_under_four_bonds": 0.125}, "largest_force_left_ev_angstrom": 0.305, "quench_ps": 14.4, "structure_from_learned_potential": {"lattice_angstrom": [[12.272, 0.0, 0.0], [0.0, 12.272, 0.0], [0.0, 0.0, 34.168]], "sites_fractional": [["Ga", 0.0332, 0.0777, 0.4478], ["Ga", 0.2461, 0.2624, 0.4382], ["Ga", 0.9597, 0.4812, 0.4575], ["Ga", 0.2327, 0.7288, 0.4409], ["Ga", 0.4963, 0.9824, 0.4594], ["Ga", 0.7649, 0.2741, 0.4547], ["Ga", 0.5723, 0.5121, 0.4643], ["Ga", 0.7357, 0.7461, 0.4386], ["Sb", 0.114, 0.396, 0.404], ["Sb", 0.3848, 0.1218, 0.408], ["Sb", 0.1219, 0.8908, 0.4076], ["Sb", 0.3896, 0.6121, 0.4099], ["Sb", 0.6308, 0.3797, 0.4065], ["Sb", 0.8706, 0.1392, 0.4042], ["Sb", 0.6104, 0.8806, 0.4021], ["Sb", 0.8822, 0.6269, 0.404], ["Ga", 0.0022, 0.2575, 0.3592], ["Ga", 0.2551, 0.0009, 0.3607], ["Ga", 0.0073, 0.7561, 0.36], ["Ga", 0.2543, 0.5072, 0.3604], ["Ga", 0.5027, 0.2506, 0.3612], ["Ga", 0.7499, 0.0019, 0.3601], ["Ga", 0.4916, 0.7444, 0.3596], ["Ga", 0.7533, 0.5023, 0.3596], ["Sb", 0.125, 0.125, 0.3143], ["Sb", 0.375, 0.375, 0.3143], ["Sb", 0.125, 0.625, 0.3143], ["Sb", 0.375, 0.875, 0.3143], ["Sb", 0.625, 0.125, 0.3143], ["Sb", 0.875, 0.375, 0.3143], ["Sb", 0.625, 0.625, 0.3143], ["Sb", 0.875, 0.875, 0.3143], ["Ga", 0.0, 0.0, 0.2694], ["Ga", 0.25, 0.25, 0.2694], ["Ga", 0.0, 0.5, 0.2694], ["Ga", 0.25, 0.75, 0.2694], ["Ga", 0.5, 0.0, 0.2694], ["Ga", 0.75, 0.25, 0.2694], ["Ga", 0.5, 0.5, 0.2694], ["Ga", 0.75, 0.75, 0.2694], ["Sb", 0.125, 0.375, 0.2245], ["Sb", 0.375, 0.125, 0.2245], ["Sb", 0.125, 0.875, 0.2245], ["Sb", 0.375, 0.625, 0.2245], ["Sb", 0.625, 0.375, 0.2245], ["Sb", 0.875, 0.125, 0.2245], ["Sb", 0.625, 0.875, 0.2245], ["Sb", 0.875, 0.625, 0.2245], ["Ga", 0.0, 0.25, 0.1796], ["Ga", 0.25, 0.0, 0.1796], ["Ga", 0.0, 0.75, 0.1796], ["Ga", 0.25, 0.5, 0.1796], ["Ga", 0.5, 0.25, 0.1796], ["Ga", 0.75, 0.0, 0.1796], ["Ga", 0.5, 0.75, 0.1796], ["Ga", 0.75, 0.5, 0.1796], ["Sb", 0.125, 0.125, 0.1347], ["Sb", 0.375, 0.375, 0.1347], ["Sb", 0.125, 0.625, 0.1347], ["Sb", 0.375, 0.875, 0.1347], ["Sb", 0.625, 0.125, 0.1347], ["Sb", 0.875, 0.375, 0.1347], ["Sb", 0.625, 0.625, 0.1347], ["Sb", 0.875, 0.875, 0.1347], ["Ga", 0.0009, 0.0012, 0.0908], ["Ga", 0.2506, 0.2497, 0.0874], ["Ga", 0.0032, 0.5012, 0.0868], ["Ga", 0.2461, 0.75, 0.0895], ["Ga", 0.5072, 0.0001, 0.0895], ["Ga", 0.7475, 0.2483, 0.0902], ["Ga", 0.4999, 0.5034, 0.0925], ["Ga", 0.7507, 0.7499, 0.0874], ["Sb", 0.1338, 0.3809, 0.0397], ["Sb", 0.3954, 0.1345, 0.0455], ["Sb", 0.1315, 0.8886, 0.0452], ["Sb", 0.3776, 0.625, 0.0469], ["Sb", 0.616, 0.3752, 0.0482], ["Sb", 0.8703, 0.1168, 0.0453], ["Sb", 0.6333, 0.8838, 0.0405], ["Sb", 0.8918, 0.648, 0.0403], ["Ga", 0.9777, 0.2599, 0.0045], ["Ga", 0.2884, 0.9925, 0.003], ["Ga", 0.9957, 0.8226, 0.9896], ["Ga", 0.2982, 0.4889, 0.993], ["Ga", 0.479, 0.2876, 0.9932], ["Ga", 0.7866, 0.9805, 0.9902], ["Ga", 0.4761, 0.7756, 0.0036], ["Ga", 0.79, 0.4694, 0.0231], ["O", 0.8511, 0.0844, 0.6266], ["N", 0.7356, 0.2603, 0.8081], ["Ti", 0.803, 0.2207, 0.759], ["N", 0.5445, 0.0971, 0.8212], ["Ti", 0.279, 0.5185, 0.6875], ["Mg", 0.8565, 0.8384, 0.8228], ["Ti", 0.5425, 0.8906, 0.541], ["Mg", 0.1204, 0.9858, 0.8543], ["Mg", 0.3396, 0.3725, 0.604], ["Mg", 0.6524, 0.3375, 0.5423], ["Mg", 0.4038, 0.7113, 0.8027], ["Mg", 0.6492, 0.9802, 0.8448], ["Mg", 0.2789, 0.7899, 0.8639], ["Ti", 0.5442, 0.8951, 0.7687], ["Mg", 0.6519, 0.6851, 0.7903], ["O", 0.6309, 0.8489, 0.8126], ["Mg", 0.6255, 0.1459, 0.9259], ["Mg", 0.4094, 0.3628, 0.7658], ["O", 0.0208, 0.2539, 0.5422], ["O", 0.9828, 0.4328, 0.783], ["O", 0.6367, 0.2019, 0.5785], ["O", 0.8091, 0.7021, 0.7917], ["Ti", 0.4608, 0.1289, 0.7741], ["Mg", 0.0306, 0.6803, 0.508], ["O", 0.9321, 0.2429, 0.7303], ["Ti", 0.5053, 0.5611, 0.5579], ["Mg", 0.2232, 0.1271, 0.7906], ["O", 0.2989, 0.3166, 0.4842], ["O", 0.3247, 0.3729, 0.7131], ["Mg", 0.6789, 0.4167, 0.7822], ["Mg", 0.604, 0.0884, 0.7046], ["N", 0.1233, 0.2495, 0.7775], ["O", 0.0933, 0.7533, 0.9564], ["O", 0.7927, 0.3693, 0.5717], ["Mg", 0.1618, 0.3626, 0.7349], ["Mg", 0.7037, 0.3321, 0.6846], ["N", 0.1857, 0.6474, 0.6702], ["Mg", 0.014, 0.4663, 0.8764], ["N", 0.0202, 0.4407, 0.599], ["Mg", 0.9547, 0.1023, 0.5473], ["N", 0.9472, 0.6063, 0.8544], ["O", 0.6812, 0.2586, 0.8816], ["Mg", 0.9086, 0.3779, 0.5307], ["O", 0.8728, 0.3664, 0.4738], ["O", 0.4738, 0.4431, 0.5905], ["O", 0.2148, 0.8442, 0.5466], ["O", 0.2593, 0.0767, 0.8446], ["N", 0.1446, 0.9951, 0.7675], ["Mg", 0.4826, 0.5015, 0.8356], ["Ti", 0.3168, 0.9459, 0.5375], ["O", 0.149, 0.6704, 0.8882], ["O", 0.5875, 0.9973, 0.5035], ["Mg", 0.7486, 0.5696, 0.7056], ["Mg", 0.8898, 0.7604, 0.656], ["O", 0.5394, 0.7332, 0.9574], ["O", 0.1956, 0.5264, 0.7373], ["O", 0.219, 0.2205, 0.9036], ["Mg", 0.0231, 0.1251, 0.7536], ["Mg", 0.0987, 0.9546, 0.5242], ["O", 0.2782, 0.6006, 0.9555], ["Mg", 0.0091, 0.3459, 0.652], ["Ti", 0.8004, 0.3412, 0.8521], ["O", 0.4615, 0.2741, 0.8705], ["N", 0.2427, 0.6624, 0.8216], ["Mg", 0.2416, 0.5408, 0.8626], ["Mg", 0.886, 0.1555, 0.6797], ["Mg", 0.2372, 0.1686, 0.6405], ["O", 0.9977, 0.8246, 0.5254], ["Mg", 0.2373, 0.6827, 0.5388], ["Mg", 0.8736, 0.9138, 0.5088], ["Mg", 0.3104, 0.2324, 0.8569], ["Ti", 0.1002, 0.326, 0.5806], ["Mg", 0.4211, 0.6063, 0.9214], ["Ti", 0.0563, 0.3388, 0.8132], ["Ti", 0.4952, 0.5982, 0.7386], ["O", 0.0234, 0.0656, 0.6871], ["Mg", 0.1389, 0.5625, 0.618], ["Mg", 0.2444, 0.2418, 0.9587], ["N", 0.7666, 0.4826, 0.8278], ["O", 0.7538, 0.0552, 0.9414], ["N", 0.5437, 0.4686, 0.5161], ["O", 0.4219, 0.0191, 0.9056], ["Mg", 0.6147, 0.8113, 0.6985], ["Ti", 0.0677, 0.6936, 0.8373], ["O", 0.516, 0.0677, 0.6573], ["Mg", 0.0002, 0.0102, 0.6317], ["O", 0.88, 0.0958, 0.7825], ["N", 0.3547, 0.3621, 0.9713], ["O", 0.4196, 0.9306, 0.5758], ["O", 0.1003, 0.6575, 0.5711], ["Mg", 0.3933, 0.9919, 0.6907], ["Mg", 0.0487, 0.8651, 0.7772], ["Ti", 0.7538, 0.6787, 0.5998], ["O", 0.406, 0.9043, 0.4968], ["O", 0.0544, 0.4617, 0.9302], ["O", 0.7522, 0.136, 0.7158], ["O", 0.8727, 0.3728, 0.9956], ["Ti", 0.5787, 0.2458, 0.8386], ["Mg", 0.4066, 0.0039, 0.8497], ["O", 0.7059, 0.4793, 0.6634], ["N", 0.8642, 0.6141, 0.626], ["O", 0.7751, 0.8206, 0.6208], ["O", 0.4143, 0.5331, 0.7762], ["O", 0.6349, 0.5507, 0.7482], ["O", 0.3711, 0.2353, 0.6266], ["O", 0.5596, 0.5081, 0.9262], ["O", 0.3647, 0.8693, 0.9793], ["O", 0.9859, 0.0309, 0.4952], ["Mg", 0.9511, 0.583, 0.5729], ["Mg", 0.0637, 0.8212, 0.5784], ["O", 0.2941, 0.7546, 0.75], ["O", 0.2857, 0.1117, 0.6889], ["Mg", 0.9277, 0.0708, 0.9343], ["O", 0.2397, 0.3478, 0.5588], ["O", 0.3581, 0.5819, 0.5442], ["Mg", 0.1664, 0.0164, 0.7075], ["Mg", 0.0474, 0.5845, 0.7122], ["O", 0.512, 0.2073, 0.7324], ["Mg", 0.4473, 0.3766, 0.9179], ["N", 0.0528, 0.6866, 0.7785], ["O", 0.9809, 0.2242, 0.9497], ["Mg", 0.6776, 0.1053, 0.532], ["Mg", 0.3522, 0.7593, 0.6937], ["O", 0.8484, 0.3027, 0.6523], ["O", 0.6111, 0.8986, 0.8937], ["O", 0.0296, 0.8399, 0.6336], ["Mg", 0.5729, 0.4643, 0.6347], ["Mg", 0.9201, 0.4043, 0.7313], ["Mg", 0.6654, 0.384, 0.926], ["O", 0.4732, 0.8479, 0.6701], ["Mg", 0.1211, 0.5986, 0.94], ["O", 0.6992, 0.236, 0.5], ["O", 0.1412, 0.1712, 0.4621], ["Mg", 0.513, 0.9364, 0.6244], ["O", 0.3814, 0.4938, 0.8801], ["O", 0.537, 0.3693, 0.8054], ["N", 0.4189, 0.9948, 0.7536], ["Ti", 0.2001, 0.6507, 0.7708], ["O", 0.2359, 0.0637, 0.5287], ["N", 0.5684, 0.2741, 0.9516], ["N", 0.6418, 0.9438, 0.7333], ["O", 0.6222, 0.9431, 0.5812], ["O", 0.2302, 0.0835, 0.9668], ["Ti", 0.1194, 0.7856, 0.6738], ["Mg", 0.9003, 0.5653, 0.7958], ["Mg", 0.7061, 0.7002, 0.5139], ["Mg", 0.2676, 0.0509, 0.9121], ["O", 0.7611, 0.3631, 0.7367], ["O", 0.0072, 0.0746, 0.8829], ["O", 0.3839, 0.7546, 0.9037], ["O", 0.1984, 0.9024, 0.8983], ["O", 0.3549, 0.2249, 0.7928], ["Mg", 0.2634, 0.7753, 0.9449], ["N", 0.0277, 0.8407, 0.8425], ["O", 0.2357, 0.8815, 0.6854], ["Mg", 0.7941, 0.9903, 0.7485], ["O", 0.1463, 0.4219, 0.8453], ["Mg", 0.5927, 0.7631, 0.864], ["Mg", 0.0618, 0.2225, 0.8967], ["O", 0.566, 0.7464, 0.5378], ["N", 0.9986, 0.7571, 0.7051], ["Mg", 0.3469, 0.4289, 0.5191], ["Mg", 0.0631, 0.817, 0.9042], ["N", 0.8109, 0.4453, 0.904], ["O", 0.562, 0.31, 0.6596], ["O", 0.7631, 0.7361, 0.7039], ["O", 0.413, 0.5942, 0.6909], ["Mg", 0.8237, 0.4507, 0.6233], ["Mg", 0.2892, 0.9046, 0.7746], ["Mg", 0.414, 0.2509, 0.6852], ["Mg", 0.7647, 0.911, 0.9101], ["O", 0.0492, 0.4239, 0.6974], ["Mg", 0.7832, 0.2253, 0.6043], ["O", 0.8916, 0.8761, 0.7651], ["O", 0.0456, 0.9983, 0.5772], ["O", 0.6606, 0.6318, 0.4649], ["Mg", 0.7747, 0.9668, 0.5969], ["O", 0.1767, 0.6762, 0.4855], ["Mg", 0.923, 0.3864, 0.9425], ["O", 0.2551, 0.4616, 0.6392], ["O", 0.8043, 0.9673, 0.8556], ["O", 0.5364, 0.6496, 0.83], ["N", 0.898, 0.9062, 0.9588], ["O", 0.8126, 0.0284, 0.5452], ["Mg", 0.6458, 0.6343, 0.9375], ["Mg", 0.2005, 0.2176, 0.5145], ["O", 0.3751, 0.8626, 0.8228], ["Mg", 0.4734, 0.8784, 0.9255], ["N", 0.9509, 0.2919, 0.8546], ["O", 0.6164, 0.5976, 0.5974], ["Mg", 0.5267, 0.1969, 0.6202], ["O", 0.7209, 0.6903, 0.8911], ["Ti", 0.8044, 0.5695, 0.8714], ["O", 0.1051, 0.2394, 0.6249], ["O", 0.8892, 0.5707, 0.7329], ["O", 0.7762, 0.8148, 0.4836], ["Mg", 0.8929, 0.1005, 0.8414], ["O", 0.8149, 0.661, 0.5515], ["O", 0.9766, 0.5275, 0.5099], ["N", 0.5212, 0.7442, 0.749], ["Ti", 0.8797, 0.7356, 0.7406]]}, "structure_after_r2scan": {"lattice_angstrom": [[12.272, 0.0, 0.0], [0.0, 12.272, 0.0], [0.0, 0.0, 34.168]], "sites_fractional": [["Ga", 0.0345, 0.0707, 0.449], ["Ga", 0.2464, 0.2527, 0.4384], ["Ga", 0.9564, 0.4688, 0.4569], ["Ga", 0.2288, 0.7258, 0.4419], ["Ga", 0.4897, 0.968, 0.4568], ["Ga", 0.7569, 0.2651, 0.452], ["Ga", 0.5571, 0.5117, 0.4588], ["Ga", 0.7317, 0.7391, 0.4363], ["Sb", 0.1144, 0.3887, 0.4053], ["Sb", 0.384, 0.1159, 0.4071], ["Sb", 0.1233, 0.8885, 0.408], ["Sb", 0.3864, 0.6133, 0.4101], ["Sb", 0.6271, 0.375, 0.4048], ["Sb", 0.8725, 0.1335, 0.4047], ["Sb", 0.6111, 0.8769, 0.4003], ["Sb", 0.8835, 0.6217, 0.4043], ["Ga", 0.0001, 0.2548, 0.3592], ["Ga", 0.2542, 0.9989, 0.3601], ["Ga", 0.0061, 0.7544, 0.3604], ["Ga", 0.2515, 0.5044, 0.3608], ["Ga", 0.501, 0.2478, 0.3605], ["Ga", 0.7508, 0.002, 0.3596], ["Ga", 0.4903, 0.7429, 0.3587], ["Ga", 0.7518, 0.4996, 0.3595], ["Sb", 0.125, 0.125, 0.3143], ["Sb", 0.375, 0.375, 0.3143], ["Sb", 0.125, 0.625, 0.3143], ["Sb", 0.375, 0.875, 0.3143], ["Sb", 0.625, 0.125, 0.3143], ["Sb", 0.875, 0.375, 0.3143], ["Sb", 0.625, 0.625, 0.3143], ["Sb", 0.875, 0.875, 0.3143], ["Ga", 0.0, 0.0, 0.2694], ["Ga", 0.25, 0.25, 0.2694], ["Ga", 0.0, 0.5, 0.2694], ["Ga", 0.25, 0.75, 0.2694], ["Ga", 0.5, 0.0, 0.2694], ["Ga", 0.75, 0.25, 0.2694], ["Ga", 0.5, 0.5, 0.2694], ["Ga", 0.75, 0.75, 0.2694], ["Sb", 0.125, 0.375, 0.2245], ["Sb", 0.375, 0.125, 0.2245], ["Sb", 0.125, 0.875, 0.2245], ["Sb", 0.375, 0.625, 0.2245], ["Sb", 0.625, 0.375, 0.2245], ["Sb", 0.875, 0.125, 0.2245], ["Sb", 0.625, 0.875, 0.2245], ["Sb", 0.875, 0.625, 0.2245], ["Ga", 0.0, 0.25, 0.1796], ["Ga", 0.25, 0.0, 0.1796], ["Ga", 0.0, 0.75, 0.1796], ["Ga", 0.25, 0.5, 0.1796], ["Ga", 0.5, 0.25, 0.1796], ["Ga", 0.75, 0.0, 0.1796], ["Ga", 0.5, 0.75, 0.1796], ["Ga", 0.75, 0.5, 0.1796], ["Sb", 0.125, 0.125, 0.1347], ["Sb", 0.375, 0.375, 0.1347], ["Sb", 0.125, 0.625, 0.1347], ["Sb", 0.375, 0.875, 0.1347], ["Sb", 0.625, 0.125, 0.1347], ["Sb", 0.875, 0.375, 0.1347], ["Sb", 0.625, 0.625, 0.1347], ["Sb", 0.875, 0.875, 0.1347], ["Ga", 0.9999, 0.0008, 0.0899], ["Ga", 0.2503, 0.2478, 0.0873], ["Ga", 0.0033, 0.5, 0.087], ["Ga", 0.2461, 0.7475, 0.0884], ["Ga", 0.5058, 0.0009, 0.0899], ["Ga", 0.7463, 0.2473, 0.089], ["Ga", 0.5015, 0.5014, 0.0913], ["Ga", 0.7504, 0.7487, 0.088], ["Sb", 0.1262, 0.3733, 0.0393], ["Sb", 0.3893, 0.1279, 0.0446], ["Sb", 0.124, 0.8803, 0.0437], ["Sb", 0.3714, 0.6152, 0.0454], ["Sb", 0.6087, 0.3676, 0.0452], ["Sb", 0.8602, 0.1072, 0.044], ["Sb", 0.6249, 0.8761, 0.042], ["Sb", 0.8877, 0.6426, 0.0398], ["Ga", 0.9696, 0.2489, 0.0037], ["Ga", 0.2817, 0.981, 0.0026], ["Ga", 0.9827, 0.8095, 0.989], ["Ga", 0.2839, 0.4735, 0.9931], ["Ga", 0.4676, 0.2743, 0.9902], ["Ga", 0.766, 0.9683, 0.9898], ["Ga", 0.4723, 0.7658, 0.0034], ["Ga", 0.7859, 0.4625, 0.0228], ["O", 0.8413, 0.0667, 0.6234], ["N", 0.7205, 0.2411, 0.8035], ["Ti", 0.7899, 0.1994, 0.7557], ["N", 0.5316, 0.0751, 0.8172], ["Ti", 0.2652, 0.4983, 0.6849], ["Mg", 0.845, 0.8185, 0.8214], ["Ti", 0.5377, 0.8696, 0.5383], ["Mg", 0.1112, 0.966, 0.8533], ["Mg", 0.3288, 0.3523, 0.5998], ["Mg", 0.6337, 0.3258, 0.5401], ["Mg", 0.3892, 0.692, 0.8002], ["Mg", 0.6394, 0.9615, 0.8405], ["Mg", 0.2679, 0.7661, 0.8638], ["Ti", 0.533, 0.8762, 0.7656], ["Mg", 0.6389, 0.6643, 0.7871], ["O", 0.6198, 0.8289, 0.8088], ["Mg", 0.554, 0.0922, 0.9296], ["Mg", 0.3916, 0.3439, 0.7629], ["O", 0.9816, 0.2387, 0.5451], ["O", 0.9686, 0.4125, 0.7801], ["O", 0.6257, 0.1831, 0.5753], ["O", 0.7958, 0.6823, 0.7896], ["Ti", 0.4474, 0.1068, 0.7703], ["Mg", 0.0153, 0.6679, 0.5033], ["O", 0.9203, 0.2224, 0.7278], ["Ti", 0.4982, 0.5536, 0.5533], ["Mg", 0.2102, 0.1059, 0.7886], ["O", 0.3139, 0.2992, 0.4834], ["O", 0.3107, 0.3521, 0.7104], ["Mg", 0.6639, 0.3966, 0.7778], ["Mg", 0.5935, 0.0674, 0.7004], ["N", 0.1092, 0.2286, 0.7766], ["O", 0.0791, 0.7384, 0.9553], ["O", 0.7714, 0.3597, 0.5703], ["Mg", 0.1473, 0.3419, 0.7329], ["Mg", 0.6901, 0.3138, 0.6809], ["N", 0.1695, 0.6256, 0.6686], ["Mg", 0.9927, 0.4463, 0.8751], ["N", 0.0111, 0.4242, 0.5976], ["Mg", 0.9433, 0.0832, 0.5477], ["N", 0.9325, 0.588, 0.8523], ["O", 0.6608, 0.2644, 0.8747], ["Mg", 0.8844, 0.3617, 0.5283], ["O", 0.8643, 0.3575, 0.4709], ["O", 0.465, 0.4178, 0.5821], ["O", 0.206, 0.8249, 0.543], ["O", 0.2512, 0.0565, 0.8434], ["N", 0.1326, 0.9746, 0.7657], ["Mg", 0.4669, 0.4817, 0.8322], ["Ti", 0.3114, 0.9211, 0.5323], ["O", 0.1366, 0.6529, 0.8868], ["O", 0.5738, 0.9841, 0.5026], ["Mg", 0.7342, 0.5495, 0.7022], ["Mg", 0.8759, 0.7401, 0.6541], ["O", 0.5434, 0.7325, 0.9577], ["O", 0.1823, 0.5052, 0.7358], ["O", 0.2061, 0.2032, 0.9014], ["Mg", 0.0097, 0.1035, 0.7514], ["Mg", 0.0923, 0.9399, 0.5235], ["O", 0.2629, 0.5839, 0.955], ["Mg", 0.9973, 0.3283, 0.6493], ["Ti", 0.7833, 0.3239, 0.8465], ["O", 0.4428, 0.2529, 0.866], ["N", 0.2297, 0.6407, 0.8205], ["Mg", 0.2231, 0.518, 0.8607], ["Mg", 0.8749, 0.1371, 0.6767], ["Mg", 0.224, 0.15, 0.6375], ["O", 0.9882, 0.8102, 0.5232], ["Mg", 0.2233, 0.6621, 0.5363], ["Mg", 0.8664, 0.9013, 0.5063], ["Mg", 0.2932, 0.2149, 0.8536], ["Ti", 0.0812, 0.3059, 0.5775], ["Mg", 0.3993, 0.578, 0.9191], ["Ti", 0.0392, 0.3184, 0.811], ["Ti", 0.4802, 0.5791, 0.7361], ["O", 0.01, 0.0433, 0.6854], ["Mg", 0.129, 0.5423, 0.6155], ["Mg", 0.2314, 0.2291, 0.9566], ["N", 0.7501, 0.4663, 0.8237], ["O", 0.7026, 0.0236, 0.9436], ["N", 0.5373, 0.4648, 0.5112], ["O", 0.4198, 0.0086, 0.9076], ["Mg", 0.6008, 0.7902, 0.6956], ["Ti", 0.0542, 0.674, 0.8355], ["O", 0.5048, 0.0447, 0.6534], ["Mg", 0.9881, 0.9881, 0.6303], ["O", 0.8662, 0.0755, 0.7804], ["N", 0.3418, 0.3491, 0.9696], ["O", 0.4132, 0.9037, 0.571], ["O", 0.091, 0.6412, 0.5702], ["Mg", 0.3815, 0.9719, 0.6879], ["Mg", 0.0358, 0.8447, 0.7753], ["Ti", 0.7425, 0.6611, 0.5973], ["O", 0.3964, 0.8818, 0.4904], ["O", 0.0411, 0.4438, 0.9281], ["O", 0.7411, 0.1136, 0.7126], ["O", 0.8668, 0.3642, 0.9955], ["Ti", 0.5624, 0.2292, 0.8343], ["Mg", 0.4009, 0.9849, 0.8497], ["O", 0.6907, 0.4605, 0.6598], ["N", 0.8519, 0.596, 0.6235], ["O", 0.7636, 0.8024, 0.6191], ["O", 0.3975, 0.5155, 0.7735], ["O", 0.6194, 0.5301, 0.7445], ["O", 0.3584, 0.2146, 0.623], ["O", 0.5427, 0.4898, 0.9252], ["O", 0.3576, 0.8565, 0.9785], ["O", 0.9813, 0.0194, 0.495], ["Mg", 0.9423, 0.5653, 0.5699], ["Mg", 0.0526, 0.8025, 0.5763], ["O", 0.277, 0.7362, 0.7489], ["O", 0.273, 0.0905, 0.6856], ["Mg", 0.9271, 0.0503, 0.9352], ["O", 0.2239, 0.3213, 0.5559], ["O", 0.3493, 0.5685, 0.5419], ["Mg", 0.1545, 0.9956, 0.7054], ["Mg", 0.0345, 0.5636, 0.7107], ["O", 0.5005, 0.1818, 0.7282], ["Mg", 0.4315, 0.352, 0.9143], ["N", 0.04, 0.6658, 0.7772], ["O", 0.9699, 0.2086, 0.9488], ["Mg", 0.67, 0.093, 0.5281], ["Mg", 0.3368, 0.7402, 0.6924], ["O", 0.8362, 0.2847, 0.6493], ["O", 0.5897, 0.8808, 0.8879], ["O", 0.0147, 0.8184, 0.6314], ["Mg", 0.5627, 0.4401, 0.6279], ["Mg", 0.9061, 0.3836, 0.7285], ["Mg", 0.649, 0.3599, 0.9228], ["O", 0.4585, 0.8264, 0.6677], ["Mg", 0.1064, 0.5818, 0.9387], ["O", 0.6928, 0.2273, 0.4981], ["O", 0.1415, 0.1653, 0.4645], ["Mg", 0.5004, 0.9118, 0.6213], ["O", 0.3648, 0.4713, 0.8768], ["O", 0.5202, 0.3503, 0.8008], ["N", 0.4047, 0.9718, 0.7511], ["Ti", 0.1871, 0.6288, 0.7695], ["O", 0.2346, 0.0431, 0.5276], ["N", 0.5458, 0.2467, 0.9461], ["N", 0.6295, 0.9238, 0.7301], ["O", 0.613, 0.9164, 0.5794], ["O", 0.2252, 0.0711, 0.9656], ["Ti", 0.1042, 0.7642, 0.6716], ["Mg", 0.8879, 0.5458, 0.7933], ["Mg", 0.6986, 0.6819, 0.5105], ["Mg", 0.2592, 0.0353, 0.9113], ["O", 0.748, 0.3422, 0.7329], ["O", 0.9982, 0.0553, 0.882], ["O", 0.3731, 0.7317, 0.9044], ["O", 0.1914, 0.8844, 0.8977], ["O", 0.3411, 0.2029, 0.7885], ["Mg", 0.2533, 0.7577, 0.946], ["N", 0.0175, 0.8215, 0.8409], ["O", 0.2203, 0.8599, 0.6829], ["Mg", 0.7824, 0.9696, 0.746], ["O", 0.1269, 0.4007, 0.8442], ["Mg", 0.5776, 0.7438, 0.8599], ["Mg", 0.0481, 0.2064, 0.8947], ["O", 0.5554, 0.7215, 0.5348], ["N", 0.9841, 0.7367, 0.7034], ["Mg", 0.3566, 0.4147, 0.5174], ["Mg", 0.055, 0.7983, 0.9025], ["N", 0.8002, 0.4298, 0.9013], ["O", 0.5493, 0.2894, 0.6554], ["O", 0.7485, 0.7156, 0.7016], ["O", 0.3965, 0.5769, 0.6892], ["Mg", 0.8105, 0.4343, 0.6209], ["Mg", 0.2764, 0.8845, 0.7741], ["Mg", 0.4022, 0.2317, 0.6817], ["Mg", 0.7397, 0.8961, 0.9091], ["O", 0.0366, 0.4039, 0.6952], ["Mg", 0.7731, 0.2102, 0.6004], ["O", 0.8789, 0.8555, 0.7632], ["O", 0.0381, 0.9791, 0.5763], ["O", 0.6558, 0.6227, 0.4601], ["Mg", 0.7639, 0.9483, 0.5944], ["O", 0.1637, 0.6613, 0.4827], ["Mg", 0.9083, 0.3705, 0.9414], ["O", 0.2497, 0.4448, 0.6358], ["O", 0.7923, 0.9482, 0.8547], ["O", 0.5222, 0.6291, 0.8268], ["N", 0.8839, 0.8984, 0.9599], ["O", 0.801, 0.0111, 0.5429], ["Mg", 0.6277, 0.6185, 0.9348], ["Mg", 0.2218, 0.199, 0.5142], ["O", 0.3622, 0.8421, 0.8228], ["Mg", 0.4638, 0.8548, 0.9248], ["N", 0.9331, 0.2683, 0.8512], ["O", 0.6041, 0.5788, 0.5949], ["Mg", 0.5144, 0.175, 0.6166], ["O", 0.7033, 0.6716, 0.8881], ["Ti", 0.7876, 0.551, 0.8682], ["O", 0.0914, 0.2209, 0.6223], ["O", 0.8748, 0.5503, 0.7304], ["O", 0.7638, 0.8045, 0.483], ["Mg", 0.8824, 0.081, 0.8399], ["O", 0.8047, 0.6455, 0.5492], ["O", 0.9657, 0.5139, 0.5096], ["N", 0.5057, 0.7252, 0.7468], ["Ti", 0.865, 0.715, 0.7384]]}, "definitions": "The barrier for holes is the channel's valence edge less the insulator's, and that for electrons is the insulator's conduction edge less the channel's. By our own rule, the glass's valence edge passes over one filled level for every 20 anions, which in oxides usually puts it 0.2 to 0.7 eV under the highest, and with nitrogen can put it further. Its conduction edge passes over up to as many empty levels that are spread over fewer than ten atoms.", "run_times": ["r²SCAN and HSE06 on the channel's crystal in our DFT code (8 atoms): 64 s on 16 vCPUs (AMD EPYC).", "melt, quench and vibrations of the glass with PET-MAD, 6 runs (126 atoms): 1,205 to 3,466 s each on 4 vCPUs (AMD EPYC, Intel Xeon).", "r²SCAN relaxation of the glass in our DFT code, 6 runs (126 atoms): 212 to 1,013 s each on 16 vCPUs (AMD EPYC, Intel Xeon).", "levels of the glass in our DFT code, once with HSE06 and twice with dielectric-dependent PBE0, 6 runs (126 atoms): 487 to 698 s each on 16 vCPUs (AMD EPYC, Intel Xeon).", "melt and quench of the insulator on the channel with PET-MAD, 10 runs (289 atoms): 868 to 2,065 s each on 16 vCPUs (AMD EPYC, Intel Xeon).", "r²SCAN relaxation of the stack in our DFT code, 10 runs (289 atoms): 389 to 1,651 s each on 16 vCPUs (AMD EPYC, Intel Xeon)."]}